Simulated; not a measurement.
{"formula": "HoTaO4", "space_group": "C2/c", "property": "point defect", "of": {"defect": "Mg on Ho's site"}, "method": {"name": "r²SCAN supercell at one k-point, searched from several starting structures in PBEsol, relaxed in VASP, given its energies by single points in our DFT code, corrected for its size, and set against HSE06's band edges", "program": "VASP 6.6.1 for the supercells' structures, with our DFT code for their energies, our DFT code for the band edges and the permittivity, and pydefect 0.10.1 for the correction", "known_error": "Twenty-four acceptors' levels were 0.26 eV from measured ones on average, and mostly too deep, and localised holes were up to 0.8 eV too deep; formation energies were 0.5 eV off for Schottky and Frenkel pairs, nearly all in halides, and a like calculation of neutral oxygen vacancies was 0.8 eV off. All those tests but the oxygen vacancies' had VASP's energies for the supercells, and not our DFT code's. The cells weren't relaxed again in our DFT code, which would usually change the energies only slightly. A capture's relaxation and emission peak are more sensitive to that."}, "notes": ["Charges from +3 to −1 were calculated, in a supercell of 60 atoms whose images lie 9.8 Å apart. There, at one mean-value k-point, away from Γ, VASP relaxed 16 defect structures with PBEsol, and then, with r²SCAN, the best at each charge that the defect held. A relaxation stops, often at its first step in the second functional, once it is predicted to gain under 4 meV more in the first or 8 meV in the second, and that gain is counted. One that runs out of steps may have up to 50 meV left. The size correction (after Kumagai and Oba) uses a static permittivity of 13 to 29 by axis.", "The remaining notes are on the crystal's structure and ground state.", "Ho is calculated as trivalent, with its 4f electrons held in the core, so their moment and levels are left out. Its PAW file is pslibrary's, regenerated with an added f projector that was set by agreement with VASP.", "The gap in r²SCAN is usually too narrow, but the 4f levels that are left out, above all Pr's and Tb's, can really lie inside a wide gap, and make the real one narrower still.", "The ground state's values with spin–orbit coupling are our DFT code's without it, plus the changes that VASP finds in r²SCAN, since our DFT code can't add it with our PAW files that hold 4f electrons in the core."], "caution": "Some of these results are doubtful; see the notes after them.", "values": {"host_band_gap_eV": 5.72, "stable_charges": null, "transition_levels": [{"charges": "+3/+2", "above_valence_band_eV": 0.23, "below_conduction_band_eV": 5.49}, {"charges": "+2/+1", "above_valence_band_eV": null, "below_conduction_band_eV": null}, {"charges": "+1/0", "above_valence_band_eV": null, "below_conduction_band_eV": null}, {"charges": "0/-1", "above_valence_band_eV": 0.87, "below_conduction_band_eV": 4.84, "kind": "hole localised at the defect"}], "formation_energy_with_fermi_level_at_valence_band_top_eV": {"+3": null, "+2": null, "+1": null, "0": 2.57, "-1": 3.44}, "formation_energy_with_fermi_level_in_mid_gap_eV": 0.58, "growth_for_these_energies": {"favours_the_defect": "most", "chemical_potentials_from_elements_at_0_K_eV": {"Mg": -4.99, "Ho": -8.83}, "in_equilibrium_with": ["O₂ gas at 1000 K and 1 bar", "solid Mg₄Ta₂O₉ from the Materials Project", "solid MgTa₂O₆ from the Materials Project"]}, "unpaired_electrons_outside_4f_shells": {"+3": null, "+2": null, "+1": 0, "0": 1, "-1": 0}, "capture_of_a_carrier": {"charge_before": 0, "captures": "electron", "zero_phonon_line_eV": 4.84, "relaxation_energy_eV": 1.43, "mean_phonon_energy_meV": 44, "huang_rhys_factor": 32.6, "classical_barrier_to_nonradiative_capture_eV": 2.03, "emission_peak_if_radiative_eV": 3.41, "emission_width_at_300_K_eV": 0.71}}, "structure": {"cell": {"a": 6.963, "b": 10.901, "c": 5.048, "beta": 130.83}, "sites": [["Ho", "4e", 0, 0.1312, 0.25], ["Ta", "4e", 0, 0.6026, 0.25], ["O", "8f", 0.1587, 0.2894, 0.6604], ["O", "8f", 0.2442, 0.4687, 0.2133]], "relaxed_in": "r²SCAN", "starting_structure": "a calculated one from the Materials Project"}, "ground_state": {"method": "r²SCAN", "program": "our DFT code", "energy_above_hull_meV_per_atom": 0, "magnetic_order_without_4f_moments": "none"}, "notes_on_the_results": {"notes": ["Aligned by the mean electrostatic potential, HSE06's valence-band top lies 0.71 eV below r²SCAN's, and its conduction-band bottom 0.37 eV above r²SCAN's, whose gap is 4.64 eV with the supercell's settings. These values leave out spin–orbit coupling, which narrows the ground state's gap by 0.04 eV. The 4f electrons of Ho are held in the core, so any band edge, level or trapping that they would bring is left out. Unless it is said below, a deep level stays put while those edges move, so its depth changes by that edge's shift.", "The formation energies and levels are from single points in our DFT code with r²SCAN, at the same k-point, on the structures that VASP relaxed: the perfect cell's and the defect's at charges of +3, +2, +1 and −1, and also as the trapped hole distorts it. The elements' energies are our DFT code's too, as the chemical potentials are. The structures, the spins, the orbitals that decide which states count and the relaxation that follows a capture are VASP's. So are r²SCAN's own gap and band edges above, and the energy by which the perfect crystal traps a carrier, which therefore compares only roughly with the energies here. Our DFT code holds the 4f electrons of Ho in the core too, with an f projector that was set by agreement with VASP.", "At the level (0/−1) the hole is localised on a pair of O that were 2.83 Å apart. Its energy is taken from the orbital that it empties, in the distorted cell with that orbital filled, since r²SCAN would spread it out, and moves with the valence-band top from r²SCAN to HSE06.", "At a charge of −1, it has 6 O at 2.11 to 2.39 Å, where Ho had 8 O at 2.28 to 2.43 Å (of which 2 O are now 2.75 Å away). At a charge of +2, with one unpaired electron and 86% of the atoms' spin on two O, it has 6 O at 2.04 to 2.37 Å, where Ho had 8 O at 2.28 to 2.43 Å (of which 2 O are now 2.64 to 2.93 Å away), and lies 0.6 Å off the site, and one O atom has moved 1.1 Å towards the defect's site, and two O have formed a bond of 1.36 Å. At a charge of +3, it has 6 O at 2.01 to 2.26 Å, where Ho had 8 O at 2.28 to 2.43 Å (of which 2 O are now 2.68 to 2.76 Å away), and lies 0.6 Å off the site, and one O atom has moved 1.5 Å off its site, and two O have formed a bond of 1.44 Å. At a charge of 0 the defect has the localised hole. It is shared by two O, which close from 2.83 to 2.39 Å and hold 49% and 34% of its orbital.", "At a charge of +1 it or the atoms near it can rearrange, but the best such structure that was found misses being stable by 0.65 eV where it comes nearest: it has 6 O at 1.98 to 2.25 Å, where Ho had 8 O at 2.28 to 2.43 Å (of which 2 O are now 2.83 to 2.96 Å away), and lies 0.5 Å off the site, and one O atom has moved 1.5 Å off its site, and two O have formed a bond of 1.49 Å.", "At a charge of 0 the defect can capture an electron from the conduction-band bottom, which frees 4.84 eV. The atoms then move, by 4.2 amu^½ Å in mass-weighted distance, and give 1.43 eV to phonons, so the emission peaks at 3.41 eV. Of that relaxation, 0.36 eV is the correction for the cell's size, mostly for the ions' polarisation beyond it. The motion and its forces are only those within the cell. By the forces that set off that motion, the phonons' mean energy is 44 meV, and so the Huang–Rhys factor is 33. That makes the band 0.59 eV wide at half its height in the cold, and 0.71 eV at 300 K. The two states' parabolas cross 2.0 eV up, which is the classical barrier to capture without light. Any error in HSE06's gap passes into these energies. Stiff modes rule the phonons' mean energy, so the Huang–Rhys factor is a lower bound. The electron is taken from its band's edge, though by this method it first traps itself in this crystal, by 0.63 eV, which would lower the zero-phonon line by as much. In our tests in GaN, this method's emission peaks were 0.15 to 0.9 eV too low.", "That near the valence-band top, and at so high a charge, (+3/+2) may not lie in the gap at all, given the error of the correction for the cell's size.", "Where this defect's charge is +3, +2 or +1, an atom has left its site, or a carrier lies some way off, so the defect has no clear centre. The size correction's point charge is then put at whichever of several places, among the defect's parts, makes the correction largest. One point charge describes so extended a defect only roughly, so those energies and their levels are less sure.", "The closed shell at a charge of +1 came out unstable beside a stable open one, from whose structure it wasn't started. So a lower form or spin of it may have been missed, and its energy and levels aren't settled. By this method a hole also traps itself in the perfect crystal, by 0.45 eV, so no more than the rest of its depth binds it to the defect.", "These numbers aren't settled, and are only for information. With the Fermi level at the valence-band top, the formation energy came out at 2.44 eV at a charge of +1.", "O₂ is taken as no richer than at 1000 K and 1 bar, and all else is at 0 K. With the Fermi level less than 2.28 eV below the conduction-band bottom its energy is below zero, so it would form until it had pushed the Fermi level back.", "The level (+3/+2) lies inside r²SCAN's own valence band, and would leave the gap if it moved with that edge to HSE06's. By this method, the last hole at a charge of +3 is bound hardly more deeply, if at all, than one that traps itself in the perfect crystal, which gains 0.45 eV with its self-interaction avoided. So it may belong or pass to the host, and that charge may not be stable. This Mg has no valence electron left to give once the defect's charge is −1, so at +3 the further holes are on the host's atoms. Only the nearest neighbours are listed, so longer bonds may be left out. In such a compound of Ta, HSE06's gap may be too wide as well as too narrow, and the levels' depths err with it. The edges' error also passes into the formation energies of charged states, and of those with a shallow or localised carrier.", "Another form of this crystal is 3 meV per atom lower, so this one may be unstable to a distortion that this supercell can't hold.", "With two or more holes, this defect may have a lower structure than the search found, since two O atoms can then bond, and not every pair was tried. So the values that this is likeliest to change aren't given, and the others are for the structures that were found.", "At one or more charges, the potentials at the distant atoms, on which the correction for the supercell's size is aligned, disagree among themselves. So that correction is unusually uncertain there, and the values that it's likeliest to spoil aren't given."]}, "run_times": {"this_property": ["Our DFT code, r²SCAN single point (12 atoms, 75 k-points): 6 s on 4 vCPUs (AMD EPYC 9R45).", "Our DFT code, r²SCAN single point, 6 runs (60 atoms, 1 k-point): from 6 s (charged cell) to 37 s on 16 vCPUs (Intel Xeon), summing to 82 s.", "Our DFT code, HSE06 single point with band energies (12 atoms, 45 k-points, bands at 4 k-points): 52 s on 16 vCPUs (Intel Xeon).", "Our DFT code, r²SCAN single point with band energies (12 atoms, 147 k-points, bands at 4 k-points): 11 s on 4 vCPUs (Intel Xeon 6975P-C).", "Our DFT code, r²SCAN DFPT Γ-point phonons, permittivity and Born charges with their ground state (12 atoms, 75 k-points, 144-point k-mesh for the field's response in a reduced basis, 672-point k-mesh for the sum of the electric susceptibility): 11 min on 4 vCPUs (Intel Xeon 6975P-C).", "pydefect, finite-size charge corrections, 27 runs: 2 to 4 s each on 4 vCPUs (AMD EPYC), summing to 76 s.", "Our DFT code, r²SCAN single point with band energies (12 atoms, 147 k-points, bands at 15 k-points): 7 s on 16 vCPUs (Intel Xeon).", "Its runs, timed or not, include those on the perfect crystal, and any on an element, but not those behind its hull of competing phases."]}}